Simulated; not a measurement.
{"formula": "CsSr2Nb3O10", "space_group": "P4/mmm", "property": "surface energy and band edges", "of": {"face": "(1 0 3)", "terminations": ["O, with O at 0.35 Å, O at 0.59 Å, CsNbO at 1.19 Å, Sr at 1.40 Å, Nb at 1.67 Å, O at 1.92 Å and O at 2.37 Å beneath it as cut", "O, with O at 0.24 Å, Sr at 1.05 Å, Nb at 1.32 Å, O at 1.57 Å and O at 2.40 Å beneath it as cut"]}, "method": {"name": "r²SCAN on a slab", "program": "dft"}, "notes": ["The cut isn't flat, but goes round some atoms.", "The slab's two sides differ, so its energy and stress are their means, and any pair of numbers is in the order of the terminations.", "The slab is bare and stoichiometric. A learned potential (PET-OMat) chose its cut.", "The remaining notes are on the crystal's structure and ground state.", "The gap in r²SCAN is typically 20 to 30% too narrow, by our tests."], "caution": "Some of these results are doubtful; see the notes after them.", "structure": {"cell": {"a": 3.944, "c": 15.415}, "sites": [["Cs", "1a", 0, 0, 0], ["Sr", "2g", 0, 0, 0.3562], ["Nb", "1d", 0.5, 0.5, 0.5], ["Nb", "2h", 0.5, 0.5, 0.2178], ["O", "2e", 0, 0.5, 0.5], ["O", "2h", 0.5, 0.5, 0.1036], ["O", "2h", 0.5, 0.5, 0.3736], ["O", "4i", 0, 0.5, 0.2443]], "relaxed_in": "r²SCAN", "starting_structure": "a calculated one from the Materials Project", "slab": {"atoms": 96, "thickness_A": 18.8, "surface_cell": {"a": 3.94, "b": 19.43, "gamma": 90.0}}}, "values": {"mean_surface_energy_J_per_m2": null, "ionisation_energy_eV": null, "electron_affinity_eV": null}, "ground_state": {"method": "r²SCAN", "program": "dft", "energy_above_hull_meV_per_atom": 0, "magnetic_order": "none"}, "notes_on_the_results": {"notes": ["As cut, the slab has an electric field inside, from a polar cut or from charge that passes between its sides, and it wasn't relaxed. Another termination of this face needn't have one. Such a field tilts a slab's levels, and makes its energy depend on its thickness. So its figures are unreliable, and none is given as a value.", "The cut breaks 10.4 Cs–O (3.21 Å), 10.4 Sr–O (2.62 to 2.97 Å) and 5.2 Nb–O (1.97 to 2.40 Å) bonds per nm², for the two new faces together."], "on_the_method": {"known_error": "None applies, since it gives no value."}}, "run_times": {"this_property": ["The learned potential PET-OMat, first guess at the structure, which DFT may not use (16 atoms): 14 s on 4 vCPUs (AMD EPYC).", "The learned potential PET-OMat, screening and relaxations of candidate slabs, 5 runs (at most 128 atoms): from 1.8 min (1 face) to 9.5 min (13 faces) on 16 vCPUs, summing to 26 min.", "r²SCAN single point, 16 runs: from 20 s (96 atoms, 2 k-points, cell with vacuum) to 4.1 min (96 atoms, 42 k-points, cell with vacuum) on 16 vCPUs, summing to 24 min.", "r²SCAN single point, 6 runs: from 12 s (16 atoms, 84 k-points) to 24 s (32 atoms, 48 k-points) on 4 vCPUs (AMD EPYC), summing to 98 s.", "r²SCAN relaxation in a fixed cell, 6 runs (cell with vacuum): from 26 s (48 atoms, 5 k-points, 8 steps) to 11 min (80 atoms, 12 k-points, 14 steps) on 16 vCPUs, summing to 20 min.", "r²SCAN single point with band energies, 3 runs (cell with vacuum): from 2.8 min (80 atoms, 16 k-points, bands at 21 k-points) to 6.0 min (192 atoms, 6 k-points, bands at 10 k-points) on 16 vCPUs, summing to 12 min.", "r²SCAN single point with band energies (16 atoms, 36 k-points, bands at 1 k-point): 7 s on 4 vCPUs (AMD EPYC).", "HSE06 single point with band energies (16 atoms, 36 k-points, bands at 2 k-points): 12 s on 16 vCPUs (AMD EPYC).", "HSE06 single point (96 atoms, 2 k-points, cell with vacuum): 5.1 min on 16 vCPUs (AMD EPYC).", "Together these used 24 vCPU-hours.", "These runs were for 5 cuts of its faces together."]}}